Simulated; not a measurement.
{"formula": "Li2Pb3NpSe6", "space_group": "C2/m", "property": "band gap", "method": {"name": "HSE06, without phonons or spin–orbit coupling", "program": "dft", "known_error": "We have no test on such magnets, and in our tests on four magnetic dioxides of actinides HSE06 missed the measured gap by 0.3 eV on average."}, "notes": ["Whether the gap is direct is judged in the zone of the magnetic cell, which is twice as large as the crystal's primitive cell and folds its bands.", "Spin–orbit coupling, which is left out, splits a partly filled f shell, and may change this gap markedly.", "The remaining notes are on the crystal's structure and ground state.", "A partly filled 5f shell has several states in r²SCAN, and a calculation can end in one that is up to 0.1 eV per atom above the lowest, with another gap and another ranking of the magnetic orders.", "The ground state's moments on neptunium are the spins alone, without the orbital moments that spin–orbit coupling brings. The real moments on neptunium, and their order, may be quite different, or they may vanish.", "r²SCAN puts the filled 5f levels of neptunium too high and the empty ones too low, so the real gap may be much wider than r²SCAN's.", "r²SCAN+rVV10 can choose the wrong magnetic order, or give one to a crystal that really has none."], "caution": "The crystal's structure or ground state is in some doubt; see the notes after the results.", "values": {"band_gap_eV": 1.48, "gap_type": "indirect", "least_direct_gap_eV": 1.61, "band_gap_with_spin_orbit_eV": null}, "structure": {"cell": {"a": 7.171, "b": 12.419, "c": 7.353, "beta": 108.43}, "sites": [["Li", "4g", 0, 0.173, 0], ["Pb", "2c", 0, 0, 0.5], ["Pb", "4h", 0, 0.3339, 0.5], ["Np", "2b", 0, 0.5, 0], ["Se", "4i", 0.253, 0, 0.236], ["Se", "8j", 0.2398, 0.3373, 0.2218]], "relaxed_in": "r²SCAN+rVV10", "starting_structure": "a calculated one from the Alexandria database"}, "ground_state": {"method": "r²SCAN+rVV10", "program": "dft", "energy_above_hull_meV_per_atom": 17, "band_gap_eV": 0.93, "band_gap_with_spin_orbit_eV": 0.81, "magnetic_order": "antiferromagnetic"}, "notes_on_the_results": {"notes": ["HSE06 with spin–orbit coupling isn't set up here for magnets. The change that the coupling makes in r²SCAN+rVV10 would leave a gap of 1.36 eV, but what it does to this partly filled shell there needn't hold in HSE06.", "The remaining notes are on the crystal's structure and ground state.", "The ground state's band edges weren't searched for again with spin–orbit coupling, so its gap with that may be too wide."]}, "run_times": {"this_property": ["HSE06 single point with band energies (24 atoms, 12 k-points, bands at 8 k-points, spin-polarised): 49 min on 32 vCPUs (Intel Xeon).", "PBEsol+U single point, 2 runs (24 atoms, 4 k-points, spin-polarised): 37 s to 15 min each on 4 vCPUs (Intel Xeon).", "PBEsol+U search for the lowest filling of the orbitals (24 atoms, 4 k-points, spin-polarised, light settings): 13 min on 4 vCPUs (Intel Xeon).", "HSE06 single point with band energies, with its SCF unconverged, 2 runs (24 atoms, 12 k-points, bands at 8 k-points, spin-polarised): 6.9 to 11 min each on 32 vCPUs (Intel Xeon).", "Together these used 38 vCPU-hours."]}}